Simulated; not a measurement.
{"formula": "Mo2B", "space_group": "I4/mcm", "property": "pair of antisites", "of": {"defect": "B and Mo on each other's sites", "charge": 0}, "method": {"name": "r²SCAN supercell, relaxed in a fixed cell", "program": "dft", "known_error": "It wasn't checked against measurement; in seven tests a larger cell changed it by up to 0.34 eV, and may change it by more where the two atoms aren't neighbours or leave their sites."}, "caution": "The crystal's structure or ground state is in some doubt; see the notes after the results.", "structure": {"cell": {"a": 5.539, "c": 4.749}, "sites": [["Mo", "8h", 0.1695, 0.6695, 0], ["B", "4a", 0, 0, 0.25]], "relaxed_in": "r²SCAN", "starting_structure": "a measured one from the Crystallography Open Database"}, "values": {"energy_to_exchange_two_nearby_atoms_eV": null}, "ground_state": {"method": "r²SCAN", "program": "dft", "energy_above_hull_meV_per_atom": 24, "magnetic_order": "none"}, "notes_on_the_results": {"notes": ["Its energy isn't settled. The crystal itself has a lower form, into which the defect lets it relax. With both atoms back on their own sites, the supercell of 96 atoms relaxes to 6 meV per atom under the crystal, or 0.55 eV in all. There B has moved furthest, by 0.18 Å, and to within 0.1 Å the space group is I4/m. In a metal, so small a gain may come from the sampling of k-points. In a supercell of 96 atoms that repeats every 11.1 Å, the calculation gave 6.49 eV for the exchange of B–Mo (4.11 Å). The swap is set against the supercell relaxed without it, which lies 0.55 eV under the undistorted crystal. A lone swap's energy in this crystal may be very different, so nothing here counts as a value. A learned potential (PET-OMat) finds the crystal itself ready to distort, as DFT does, so DFT started from the undistorted crystal. Other minima weren't looked for, and one may be lower.", "The remaining notes are on the crystal's structure and ground state.", "Learned potentials relaxed some other structures of this formula and put them higher, and DFT didn't calculate them, so one may still be lower."]}, "run_times": {"this_property": ["The learned potential PET-OMat, relaxations of a supercell with an antisite pair, 2 runs (96 atoms): 33 s (2 defect positions) and 39 s (1 defect position) on 16 vCPUs (AMD EPYC).", "r²SCAN relaxation in a fixed cell, 4 runs (96 atoms, 16 k-points): from 2.0 min (5 steps) to 4.8 min (13 steps) on 16 vCPUs (AMD EPYC), summing to 14 min.", "r²SCAN single point, 9 runs: from 22 s (6 atoms, 2,352 k-points) to 8.4 min (96 atoms, 147 k-points) on 16 vCPUs, summing to 34 min.", "r²SCAN single point (6 atoms, 256 k-points): 5 s on 4 vCPUs (AMD EPYC).", "Together these used 13 vCPU-hours.", "Its runs, timed or not, include those on the perfect crystal."]}}